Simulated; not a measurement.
{"title": "Selective deposition: a molecule's loss from a full layer of Et₂S [diethyl sulfide] on bare TiN(100), by H₂ [hydrogen]", "notation": "A star marks what is bound to the surface. Where an atom or a bond is called the face's, it may be the layer's.", "scope": "Only a few sorts of loss were searched, and “the by-product” is whatever leaves the layer. The co-reactant has to react within the layer. Any that splits elsewhere on the metal and diffuses in is left out. No other isomer of what leaves was searched.", "series": [{"series": "Selective deposition: a molecule's loss from a layer of Et₂S [diethyl sulfide] on each surface, by H₂ [hydrogen]", "what_changes": "the surface"}, {"series": "Selective deposition: a molecule's loss from a layer of each inhibitor on bare TiN(100), by H₂ [hydrogen]", "what_changes": "the inhibitor"}, {"series": "Selective deposition: a molecule's loss from a layer of Et₂S [diethyl sulfide] on bare TiN(100), by each co-reactant", "what_changes": "the co-reactant"}], "method": {"slab": "The slab was cut from the bulk crystal, with 4 atomic layers. The lowest 2 are held at the bulk's places. Its pattern was then repeated in a wider cell. It carries a layer of C₂H₅S and C₂H₅ from Et₂S, held by S–Ti bonds (Et₂S → C₂H₅S* + C₂H₅*), with 4 in the cell, or 2.2 per nm². Learned potentials proposed that packing, and it's full by our own criterion. For each sort of loss up to three molecules were tried, from the half that the potential finds better held (or the nearest pairs, for a disulfide), and the easiest is given. A weaker one may go sooner, and the last ones later. For this record DFT relaxed all but the 80 held atoms of the slab's 220 (Ti₈₀C₁₆H₄₀N₈₀S₄), in a periodic cell of 13.36 by 13.36 Å at 90° (1.78 nm²) that is 27.5 Å high.", "dft": "Plane-wave PAW DFT, with a cutoff of 510 eV (around which the plane waves fade out), a 2×2 mesh of k-points shifted from Γ by 0.5 and 0.5 of a step, Gaussian smearing of 0.2 eV and a dipole correction. Each gas is one molecule in a box, at the same cutoff. Structures were converged on r²SCAN+rVV10's own forces, to 0.03 eV/Å unless a doubt says otherwise, by our optimiser, in which a learned potential only chooses the next point. Each energy is then a single point with a search for lower electronic states, magnetic ones included. The values in optB88-vdW, rev-vdW-DF2 and RPBE are such single points on r²SCAN+rVV10's structures, and not those methods' own minima or saddles. RPBE has no dispersion term, so can put a state that dispersion binds, as it does a large adsorbed molecule, far too high.", "search_for_poses": "The bound state is the lowest unreacted one that the searches for reactions met, so only places near the reacting sites were tried.", "search_for_reactions": "The sorts of reaction were chosen by rule, from the molecule's groups and the face's sites. Each was searched with the potential PET-MAD (PET-MAD-S 1.6, learned from r²SCAN without spin), with D3(BJ) added, from many docked starts at a few sites of each kind, by climbing from half-made bonds and by driving them. DFT followed the likeliest paths of the likeliest sorts, going by their tops and by how firmly their products are held. A product is its own path's, and a lower one may lie at another site. A saddle has a negative curvature in DFT, and was followed down on both sides. No barrier was searched for between the gas, the bound state and a path's own start. A lower path, or another reaction altogether, may exist.", "warnings": "The optimiser's points go through the program's interface for dynamics, which can warn of a trajectory's energy whenever the search jumps to an unrelated structure. A real change of electronic state at a given structure shows against its single point, and is then listed as a doubt.", "states": "All of these are r²SCAN+rVV10's, unless a key names another method. An atom's number is its place in the cell, and a bonded neighbour is any atom within about 1.3 times the sum of the covalent radii, which at a saddle can be a mere contact. Energies count from the surface before the step, with any arriving gas far away. An imaginary wavenumber is from DFT's curvature along a direction that the optimiser's model gave, so its size is a lower limit. Where a molecule has no bound empty level, its LUMO is a state of its box. A d band's centre is taken from 10 eV below the Fermi level to 5 eV above. The dipole is the whole cell's, and is positive where its positive end is on top. Lists of vibrations hold the other atoms still, and so can give a smaller imaginary one. Positions are those of the molecule and the atoms that hold it, with the vacuum along +z."}, "known_errors": ["This method's transition states missed our check against measurements: r²SCAN+rVV10 put 18 of 19, mostly of small molecules on silicon and metals, lower against the gas than experiments do, and was off by 0.38 eV on average (76% of their mean size, or 3.7 decades in a rate at 250 °C), and rev-vdW-DF2 by 0.30 eV (59%). A second check judged r²SCAN+rVV10's mean errors by pass marks that we fixed beforehand. Its measurements are mostly of small molecules, and its desorptions mostly of weakly bound ones, near 200 K. The 55 free-energy barriers to desorption from metals were 22% off, mostly too high, which passes, but is no better than guessing one value for all (rev-vdW-DF2 was 30% off, mostly too low, and misses). Without Au and Ag r²SCAN+rVV10's error is 32%, which would miss. The 31 on bare oxides and graphite were 18% off, which passes (rev-vdW-DF2 was 29% off, and misses). The 20 prefactors of desorption were 1.5 decades off, mostly too high, which only just passes, but is no better than guessing one value for all. The 16 free-energy barriers to a first reaction on metals were 26% off, mostly too low, which misses (rev-vdW-DF2 was 26% off, mostly too low, and misses). The 14 free-energy barriers to a layer's decomposition on metals were 51% off, mostly too high, which misses, and is no better than guessing one value for all (rev-vdW-DF2 was 50% off, and misses). The worst was four times too high, in a perfect layer that left its fragments no free site, and 3 more layers gave no value. The 10 chances that a precursor reacts at a collision were 4.2 decades off, too high in 8, which misses, and is no better than guessing one value for all (rev-vdW-DF2 was 4.0 decades off, too high in 8, and misses). About half of those references are our estimates from the dose that saturates a face, whereas the calculation is for its best site. The 12 chances that H₂ or CH₄ reacts at a collision with a metal were 1.6 decades off, too high in 12, which passes (rev-vdW-DF2 was 1.0 decades off, too high in 10, and passes). The 43 full layers' densities were 27% off, which misses. On metals the outcome was right for 42 of 43 molecules that react on heating, and 18 of 27 that leave whole, which misses. Another 5 of its slowest cases hadn't ended. No rate was checked for a precursor of Mo, Ru or Hf, on a native oxide, or for any precursor on a layer.", "Outside the rates, energies are electronic ones, extrapolated to no smearing, with no zero-point, thermal or entropy terms and no spin–orbit coupling. They hold for this slab and coverage, and the slab's size wasn't varied for this case.", "The layer is one small, perfect patch, and its neighbours' rearranging adds noise to every energy. A molecule beside a gap, a step or an earlier loss may go much sooner. One that has made further bonds to the face or to its neighbours, which this layer leaves out, may go much later.", "These are calculated steps on ideal slabs, and no forecast of whether or where a film grows, even where the methods agree. A rule that we built on such steps called 22 of 50 published cases of selective deposition rightly (44%), where always saying “no selectivity” gets 25."], "binding": {"value": {"quantity": "adsorption energy, which is negative where it binds. With its sign turned it's the barrier to desorption, if none lies in the way of adsorption", "eV": {"r²SCAN+rVV10": -0.14, "optB88-vdW": -0.09, "rev-vdW-DF2": -0.09, "RPBE": 0.34}, "agreement": "The slab's 3 methods with dispersion agree on the sign, and span 0.05 eV, or 36% of r²SCAN+rVV10's value. RPBE, without dispersion, has the opposite sign to r²SCAN+rVV10."}, "held_by": "no bond or hydrogen bond, going by distances", "shortest_distances_Å": {"its H to the face's Ti": 2.2}, "states": {"the surface alone": {"bonded_neighbours_Å": {"Ti136": "N116 1.96, N141 2.07, N154 2.09, N153 2.10, N142 2.10"}, "bader_charges_e": {"Ti136": 1.89}, "work_function_eV": 3.95, "d_band_centres_from_the_fermi_level_eV": {"Ti136": 0.47}, "dipole_e_Å": -1.41}, "the free molecule": {"bonded_neighbours_Å": {"H221": "H222 0.74", "H222": "H221 0.74"}, "bader_charges_e": {"H221": 0.0, "H222": 0.0}, "homo_lumo_gap_eV": {"r²SCAN+rVV10": 10.91}}, "the bound molecule": {"bonded_neighbours_Å": {"Ti136": "N116 2.01, N141 2.08, N154 2.10, N142 2.10, N153 2.11", "H221": "H222 0.76", "H222": "H221 0.76"}, "bader_charges_e": {"Ti136": 1.89, "H221": -0.06, "H222": 0.04, "sum over the atoms from the gas": -0.02}, "work_function_eV": 3.9, "dipole_e_Å": -1.37}}, "vibrations": {"method": "r²SCAN+rVV10, harmonic, with imaginary wavenumbers written as negative", "moving_atoms": "H2", "zero_point_energy_less_the_reactants_eV": 0.13, "wavenumbers_per_cm": [4064, 900, 491, 436, 378, 324]}, "positions_Å": "N116 6.69 6.69 10.23; Ti136 6.69 6.68 12.24; N141 6.07 4.69 12.26; N142 8.69 6.02 12.32; N153 4.69 7.33 12.34; N154 7.34 8.67 12.32; H221 6.98 6.83 14.41; H222 6.46 6.28 14.44"}, "reactions": [{"sort": "the group's replacement by the co-reactant", "equation": "C₂H₅S* + H₂ → C₂H₆S + H*", "reacting_bonds": {"where_the_path's_search_began": "at a Ti atom bonded to five N, for the first molecule that was tried", "bonds_to_form": ["H222–S191"], "bonds_to_break": ["H221–H222"], "pairs_that_the_search_drew_together": ["H221–Ti136"], "bonds_free_to_break_or_stay": ["S191–Ti135", "S191–Ti138"]}, "outcome": "One saddle was found on the path.", "values": [{"quantity": "barrier, from the bound molecule to the highest saddle", "eV": {"r²SCAN+rVV10": 0.57, "optB88-vdW": 0.6, "rev-vdW-DF2": 0.57, "RPBE": 0.37}, "agreement": "The slab's 3 methods with dispersion span 0.03 eV, or 5% of r²SCAN+rVV10's value."}, {"quantity": "energy of the highest saddle, from the reactants apart", "eV": {"r²SCAN+rVV10": 0.43, "optB88-vdW": 0.51, "rev-vdW-DF2": 0.48, "RPBE": 0.71}, "agreement": "The slab's 3 methods with dispersion agree on the sign, and span 0.08 eV, or 19% of r²SCAN+rVV10's value. RPBE, without dispersion, has the same sign as r²SCAN+rVV10."}, {"quantity": "reaction energy with all the products on the surface, from the reactants apart", "eV": {"r²SCAN+rVV10": 0.4, "optB88-vdW": 0.48, "rev-vdW-DF2": 0.49, "RPBE": 0.84}, "agreement": "The slab's 3 methods with dispersion agree on the sign, and span 0.09 eV, or 22% of r²SCAN+rVV10's value. RPBE, without dispersion, has the same sign as r²SCAN+rVV10."}, {"quantity": "reaction energy with the by-product in the gas, from the reactants apart", "eV": {"r²SCAN+rVV10": 1.62, "optB88-vdW": 1.73, "rev-vdW-DF2": 1.6, "RPBE": 0.72}, "agreement": "The slab's 3 methods with dispersion agree on the sign, and span 0.13 eV, or 8% of r²SCAN+rVV10's value. RPBE, without dispersion, has the same sign as r²SCAN+rVV10."}, {"quantity": "desorption energy of the by-product, which includes the surface's relaxation afterwards, with no barrier searched for", "eV": {"r²SCAN+rVV10": 1.22, "optB88-vdW": 1.26, "rev-vdW-DF2": 1.11, "RPBE": -0.12}, "agreement": "The slab's 3 methods with dispersion agree on the sign, and span 0.15 eV, or 12% of r²SCAN+rVV10's value. RPBE, without dispersion, has the opposite sign to r²SCAN+rVV10."}], "notes": ["Where two minima follow each other on the path, the saddle between them wasn't located. They can differ in conformation or in bonding."], "states": [{"state": "the path's start", "is": "a minimum", "energy_eV": -0.05, "lengths_Å": {"H222–S191": 2.59, "H221–H222": 0.76, "H221–Ti136": 2.17, "S191–Ti135": 2.57, "S191–Ti138": 2.77}}, {"state": "intermediate 1", "is": "a minimum", "energy_eV": -0.14, "lengths_Å": {"H222–S191": 2.61, "H221–H222": 0.76, "H221–Ti136": 2.2, "S191–Ti135": 2.57, "S191–Ti138": 2.76}, "bonded_neighbours_Å": {"Ti135": "N115 2.11, N153 2.12, N147 2.12, N141 2.14, N152 2.15, S191 2.57", "Ti136": "N116 2.01, N141 2.08, N154 2.10, N142 2.10, N153 2.11", "Ti138": "N118 2.08, N141 2.10, N152 2.11, N144 2.14, N143 2.16, S191 2.76", "S191": "C192 1.83, Ti135 2.57, Ti138 2.76", "H221": "H222 0.76", "H222": "H221 0.76"}, "bader_charges_e": {"Ti135": 1.89, "Ti136": 1.89, "Ti138": 1.9, "S191": -0.57, "H221": -0.06, "H222": 0.04}, "work_function_eV": 3.9, "dipole_e_Å": -1.37}, {"state": "the saddle", "is": "a saddle", "energy_eV": 0.43, "lengths_Å": {"H222–S191": 1.42, "H221–H222": 1.43, "H221–Ti136": 1.82, "S191–Ti135": 2.64, "S191–Ti138": 3.29}, "angles_deg": {"H221–H222–S191": 156, "Ti135–S191–H222": 89, "Ti138–S191–H222": 107}, "imaginary_wavenumber_per_cm": 58, "bonded_neighbours_Å": {"Ti135": "N115 2.08, N147 2.11, N152 2.12, N153 2.13, N141 2.14, S191 2.64", "Ti136": "H221 1.82, N154 2.10, N142 2.10, N153 2.12, N141 2.12, N116 2.14", "Ti138": "N118 1.99, N141 2.10, N144 2.11, N152 2.11, N143 2.12", "S191": "H222 1.42, C192 1.82, Ti135 2.64", "H221": "Ti136 1.82", "H222": "S191 1.42"}, "bader_charges_e": {"Ti135": 1.87, "Ti136": 1.93, "Ti138": 1.88, "S191": -0.28, "H221": -0.49, "H222": 0.17}, "work_function_eV": 3.8, "dipole_e_Å": -1.28}, {"state": "the path's end", "is": "a minimum", "energy_eV": 0.4, "lengths_Å": {"H222–S191": 1.35, "H221–H222": 2.17, "H221–Ti136": 1.76, "S191–Ti135": 2.66, "S191–Ti138": 3.53}, "bonded_neighbours_Å": {"Ti135": "N115 2.08, N147 2.11, N153 2.12, N152 2.12, N141 2.13, S191 2.66", "Ti136": "H221 1.76, N142 2.11, N141 2.11, N153 2.11, N154 2.11, N116 2.18", "Ti138": "N118 1.98, N141 2.10, N144 2.10, N152 2.11, N143 2.12", "S191": "H222 1.35, C192 1.83, Ti135 2.66", "H221": "Ti136 1.76", "H222": "S191 1.35"}, "bader_charges_e": {"Ti135": 1.87, "Ti136": 1.93, "Ti138": 1.87, "S191": -0.09, "H221": -0.52, "H222": 0.04}, "work_function_eV": 3.74, "dipole_e_Å": -1.22}, {"state": "the surface after the step", "is": "a minimum", "lengths_Å": {"H221–Ti136": 1.75}, "bonded_neighbours_Å": {"Ti135": "N115 2.00, N153 2.11, N147 2.11, N152 2.11, N141 2.12", "Ti136": "H221 1.75, N141 2.10, N142 2.11, N153 2.11, N154 2.12, N116 2.19", "Ti138": "N118 1.98, N141 2.09, N144 2.11, N152 2.11, N143 2.12", "H221": "Ti136 1.75"}, "bader_charges_e": {"Ti135": 1.86, "Ti136": 1.93, "Ti138": 1.87, "H221": -0.5}, "work_function_eV": 4.05, "dipole_e_Å": -1.52}, {"state": "the leaving gas", "is": "a molecule of C₂H₆S", "lengths_Å": {"H222–S191": 1.34}, "bonded_neighbours_Å": {"S191": "H222 1.34, C192 1.82", "H222": "S191 1.34"}, "bader_charges_e": {"S191": 0.0, "H222": -0.06}, "homo_lumo_gap_eV": {"r²SCAN+rVV10": 5.41}}], "vibrations_at_its_top": {"method": "r²SCAN+rVV10, harmonic, with imaginary wavenumbers written as negative", "moving_atoms": "C2H7S", "zero_point_energy_less_the_reactants_eV": 0.09, "wavenumbers_per_cm": [3110, 3094, 3073, 3049, 3004, 1911, 1488, 1477, 1468, 1385, 1283, 1270, 1256, 1073, 1038, 977, 938, 823, 776, 665, 600, 402, 323, 290, 189, 164, 104, 77, 70, -22]}, "positions_Å": {"the saddle": "N115 4.01 5.34 10.24; N116 6.68 6.69 10.24; N118 5.34 2.67 10.24; Ti135 4.00 5.33 12.33; Ti136 6.69 6.68 12.38; Ti138 5.35 2.68 12.23; N141 6.04 4.66 12.31; N142 8.68 6.01 12.32; N143 4.68 0.67 12.33; N144 7.35 2.03 12.31; N147 2.01 6.01 12.39; N152 3.33 3.32 12.33; N153 4.68 7.34 12.32; N154 7.34 8.67 12.32; S191 4.70 4.66 14.78; C192 3.63 4.97 16.23; C193 2.26 4.36 15.96; H194 3.57 6.04 16.40; H195 4.10 4.50 17.09; H196 2.33 3.30 15.72; H197 1.61 4.47 16.83; H198 1.77 4.87 15.12; H221 6.62 6.60 14.19; H222 5.67 5.70 14.77", "the surface after the step": "N115 4.01 5.34 10.24; N116 6.68 6.69 10.23; N118 5.34 2.67 10.24; Ti135 4.01 5.34 12.24; Ti136 6.67 6.66 12.42; Ti138 5.35 2.68 12.22; N141 6.01 4.66 12.36; N142 8.68 6.01 12.32; N143 4.68 0.67 12.33; N144 7.35 2.03 12.31; N147 2.01 6.01 12.38; N152 3.35 3.34 12.39; N153 4.68 7.34 12.31; N154 7.34 8.67 12.31; H221 6.65 6.65 14.17"}}], "rates": {"about": "Rates are by transition-state theory, from each named method's energies on r²SCAN+rVV10's structures, with a value for each temperature. The spread is the range of the methods' logarithms. rev-vdW-DF2 and optB88-vdW are close kin, so their agreement shows little. Gases are ideal, with their translation, rigid rotation, symmetry number and spin. Calculated vibrations are r²SCAN+rVV10's harmonic ones, of the whole molecule and of the surface's light atoms that it engages. A small imaginary one counts as real, and any under 50 cm⁻¹ is raised to that. Every site is taken to cover 0.2 nm², to match the calculated one, to ignore its neighbours and to trap each molecule that strikes it while it's empty. Desorption follows from that by detailed balance. “At once” marks a constant over kT/h, about 10¹³ s⁻¹, where this theory fails and no spread is given. A reaction's rate is how fast an unreacted site is converted for good, if that were its only reaction. A layer's group that leaves as a molecule counts as lost only once it's in the gas. The rate includes the wait for a molecule, so it can't exceed the collisions, and methods that all reach that limit may still differ on the barrier. Tunnelling, other conformers and a weakly bound molecule's free gliding are left out, so the spread isn't the whole error. These are single steps on an ideal face, and not rates of growth.", "celsius": [150, 250, 350, 450], "gas_pressure_Pa": 10, "log10_collisions_with_a_site_per_second": [5.3, 5.2, 5.2, 5.1], "the_whole_molecule": {"vibrations": "calculated", "entropy_of_adsorption_J_per_mol_K_at_250_C_and_1_bar": -113, "desorption": {"log10_rate_constant_per_second": {"r²SCAN+rVV10": ["at once", "at once", "at once", "at once"], "rev-vdW-DF2": ["at once", "at once", "at once", "at once"], "optB88-vdW": ["at once", "at once", "at once", "at once"]}}, "log10_share_of_sites_taken_if_it_did_not_react": {"r²SCAN+rVV10": [-9.2, -9.3, -9.4, -9.4], "rev-vdW-DF2": [-9.9, -9.9, -9.9, -9.9], "optB88-vdW": [-9.8, -9.8, -9.8, -9.8], "spread": [0.7, 0.6, 0.5, 0.5]}}, "reactions": [{"equation": "C₂H₅S* + H₂ → C₂H₆S + H*", "vibrations": "calculated", "over_its_transition_state_from_the_bound_molecule": {"log10_prefactor_per_second_at_250_C": 12.0, "arrhenius_activation_energy_eV_at_250_C": {"r²SCAN+rVV10": 0.5, "rev-vdW-DF2": 0.5, "optB88-vdW": 0.53}, "log10_rate_constant_per_second": {"r²SCAN+rVV10": [6.0, 7.2, 7.9, 8.5], "rev-vdW-DF2": [6.1, 7.2, 8.0, 8.5], "optB88-vdW": [5.7, 6.9, 7.8, 8.3], "spread": [0.4, 0.3, 0.2, 0.2]}}, "log10_reverse_rate_constant_per_second": {"r²SCAN+rVV10": [12.5, 12.4, 12.4, 12.4], "rev-vdW-DF2": [12.8, 12.7, 12.7, 12.6], "optB88-vdW": [12.5, 12.4, 12.4, 12.4], "spread": [0.3, 0.3, 0.3, 0.2]}, "desorption_of_its_by_product": {"log10_prefactor_per_second_at_250_C": 17.2, "arrhenius_activation_energy_eV_at_250_C": {"r²SCAN+rVV10": 1.12, "rev-vdW-DF2": 1.01, "optB88-vdW": 1.15}, "log10_rate_constant_per_second": {"r²SCAN+rVV10": [3.9, 6.5, 8.2, 9.4], "rev-vdW-DF2": [5.2, 7.5, 9.1, 10.2], "optB88-vdW": [3.5, 6.1, 7.9, 9.2], "spread": [1.7, 1.4, 1.2, 1.0]}}, "log10_chance_that_a_colliding_molecule_reacts_before_it_leaves": {"r²SCAN+rVV10": [-16.9, -13.3, -10.8, -9.1], "rev-vdW-DF2": [-16.7, -13.1, -10.7, -8.9], "optB88-vdW": [-18.3, -14.4, -11.8, -9.9], "spread": [1.6, 1.3, 1.1, 1.0]}, "log10_rate_per_site_per_second": {"r²SCAN+rVV10": [-11.7, -8.1, -5.7, -3.9], "rev-vdW-DF2": [-11.4, -7.9, -5.5, -3.8], "optB88-vdW": [-13.0, -9.2, -6.6, -4.7], "spread": [1.6, 1.3, 1.1, 0.9]}}]}, "run_times": ["r²SCAN+rVV10 relaxation, with the learned potential PET-MAD choosing the steps, 6 runs (213 to 222 atoms): 405 to 1,670 s each on 16 vCPUs (Intel Xeon).", "a run of the DFT code that needed more memory, 2 runs (220 atoms): 1,097 to 3,404 s each on 16 vCPUs (AMD EPYC, Intel Xeon).", "r²SCAN+rVV10 single point, with a search for lower electronic states, 2 runs (220 atoms): 612 to 1,882 s each on 32 vCPUs (AMD EPYC, Intel Xeon).", "r²SCAN+rVV10 relaxation of a molecule in the DFT code, with the learned potential PET-MAD choosing the steps, 2 runs (2 to 9 atoms): 15 to 26 s each on 8 vCPUs (AMD EPYC, Intel Xeon).", "r²SCAN+rVV10 single point of a molecule in the DFT code, with a search for lower electronic states, 2 runs (2 to 9 atoms): 15 to 24 s each on 8 vCPUs (AMD EPYC).", "search for the step's paths with the learned potential PET-MAD and D3(BJ) (222 atoms): 4,907 s on 32 vCPUs (Intel Xeon).", "r²SCAN+rVV10 search for saddles and their ends in the DFT code, with the learned potential PET-MAD choosing the steps (222 atoms): 33,764 s on 16 vCPUs (Intel Xeon).", "r²SCAN+rVV10 single point, with a search for lower electronic states, 8 runs (213 to 222 atoms): 1,014 to 4,311 s each on 16 vCPUs (AMD EPYC, Intel Xeon).", "anneals by molecular dynamics, and relaxations with a learned potential, and not DFT (213 atoms): 28 s on one shared H100.", "rev-vdW-DF2 single point of a molecule in the DFT code, with a search for lower electronic states, 2 runs (2 to 9 atoms): 9 to 19 s each on 8 vCPUs (AMD EPYC).", "optB88-vdW single point of a molecule in the DFT code, with a search for lower electronic states, 2 runs (2 to 9 atoms): 10 to 19 s each on 8 vCPUs (AMD EPYC).", "RPBE single point of a molecule in the DFT code, with a search for lower electronic states, 2 runs (2 to 9 atoms): 5 to 12 s each on 8 vCPUs (AMD EPYC).", "rev-vdW-DF2 single point, with a search for lower electronic states (220 atoms): 895 s on 16 vCPUs (Intel Xeon).", "optB88-vdW single point, with a search for lower electronic states (220 atoms): 1,159 s on 16 vCPUs (Intel Xeon).", "RPBE single point, with a search for lower electronic states (220 atoms): 1,102 s on 16 vCPUs (Intel Xeon).", "rev-vdW-DF2 single points on 4 structures in the DFT code, with a search for lower electronic states (222 atoms): 1,668 s on 16 vCPUs (Intel Xeon).", "optB88-vdW single points on 4 structures in the DFT code, with a search for lower electronic states (222 atoms): 1,955 s on 16 vCPUs (AMD EPYC).", "RPBE single points on 4 structures in the DFT code, with a search for lower electronic states (222 atoms): 5,521 s on 16 vCPUs (Intel Xeon).", "r²SCAN+rVV10 force constants by finite differences in the DFT code, 5 runs (213 to 222 atoms): 928 to 8,576 s each on 16 vCPUs (Intel Xeon).", "r²SCAN+rVV10 force constants by finite differences in the DFT code, 2 runs (2 to 9 atoms): 29 to 182 s each on 8 vCPUs (AMD EPYC)."]}